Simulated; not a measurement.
{"step": "Al(C2H5)2(Cp)* → Al(C2H5)2* + (Cp)*", "abbreviations": {"Cp": "cyclopentadienyl, C5H5"}, "face": "NiAl(110)", "about": "Part of a network of reactions for the thermal atomic layer deposition of NiAl on itself. The slab was cut from the crystal at rev-vdW-DF2's lattice (a = 2.881 Å), and is 6.2 Å thick, with its lowest 50% of atoms held and Al and Ni outermost. In rev-vdW-DF2 it had the lowest surface energy of 8 endings of 5 low-index faces that aren't polar, each in its smallest cell, at chemical potentials midway between those of the film's equilibria with its two neighbouring solids. In rev-vdW-DF2's tests of this slab with Cl, CO and an adatom, a finer k-mesh than the energies' moved an energy of adsorption by up to 0.02 eV (1.2%), a wider cell (where the site was the same) by 0.01 eV (1.1%), and more held layers by 0.04 eV (2.9%), where the percentages are of those energies' mean size.", "method": "Plane-wave PAW DFT in our DFT code. rev-vdW-DF2 made the structures and vibrations, from starts that learned potentials proposed, and r²SCAN+rVV10, optB88-vdW and RPBE are single points on those structures. optB88-vdW is close kin to rev-vdW-DF2, so their agreement shows little, and RPBE has no dispersion, so it binds large fragments too weakly. A star marks what is adsorbed. Each fragment is alone in its cell on a clean face, where a film that grows is crowded and rough. Energies are electronic, with no zero-point energy unless they say so. The slab is Al56Ni56, with its lowest 56 atoms held, in a cell of 1.64 nm² by 25 Å, with a dipole correction. Its k-mesh is 2×2 shifted for structures and 3×3 for energies, which are extrapolated from a Gaussian smearing of 0.2 eV. Each energy had a search for lower electronic states. rev-vdW-DF2's also tested for a magnet, and the other methods have spin only where it found one. Wavenumbers are with the slab held still, so by the reduced mass the stretch of a bond to one of its atoms is too low, by up to about half where that atom is much the lighter. Reactants and products are each at their lowest found, and apart, from runs that aren't among those timed here. Free molecules and solids were relaxed in rev-vdW-DF2 too, in cells and meshes of their own, and each method has one cutoff for them and the slab. Atoms count as bonded within 1.22 times the sum of their covalent radii plus 0.1 Å, and hollows of different stacking aren't told apart.", "search": "The learned potential PET-MAD began 32 scans, and refined the lowest, which it also tried at 24 other places. Another learned potential climbed from 32 copies of the lowest tops. DFT tried 4 of the lowest paths, and a lower one may exist. Moves between sites and conformers are taken to be faster than the step. One calculator jumped between all these structures, which is the likely cause of any warning on its trajectory's energy.", "known_errors": ["Against 15 barriers of small molecules on Ru, Rh, Ir and NiAl, derived from measurements (three are those of functionals that match molecular beams, one of them RPBE), the mean absolute error was 0.41 eV (46% of the mean size) in rev-vdW-DF2, 0.50 (55%) in r²SCAN+rVV10, 0.35 (39%) in optB88-vdW and 0.16 (18%) in RPBE. On average rev-vdW-DF2 put the 7 from the gas 0.56 eV (77%) too low, the 5 splittings on the surface 0.29 eV (31%) too low and the 3 recombinations 0.28 eV (22%) too high. In rev-vdW-DF2, 29 differences between them of over 0.2 eV (0.87 on average) were 58% off, and 86% had the right sign. So rev-vdW-DF2 missed our pass mark (0.2 eV and 25%, with differences under 50% off and 85% right in sign). RPBE met it. Trends between faces are barely tested. No measured case had a halogen, a precursor or a large ligand, or was on Mo or a silicide.", "In all 26 whole reactions that were checked against tabulated enthalpies (of metal halides, carbonyls and RuO₄), all four methods put the way from the gaseous precursor to the film too far uphill, by a mean 1.6 to 1.9 eV a molecule (47% to 57% of the mean size). Their spread doesn't show this error, and how it's shared among the steps is unknown.", "A random 162 steps were searched again on PET-MAD alone, about three times as hard and from another seed. In rev-vdW-DF2 its top was over 0.1 eV lower (about 14% of a typical barrier) in 24, and that much higher in 11. Only 10 of the lower ones were converged saddles that lead to the products, and those were at most 0.5 eV lower.", "As a test of the program alone, VASP made r²SCAN+rVV10 single points on the same structures for 1099 steps of smaller fragments without spin. Its barriers differed from our DFT code's by a mean 0.004 eV (0.6% of their mean size), and by at most 0.03."], "outcome": "In DFT a rough band between a minimum of the reactants and one of the products showed no saddle above both, so the top is the highest minimum on it.", "top_above_the_reactants_eV": {"rev-vdW-DF2": 0.12, "r²SCAN+rVV10": 0.2, "optB88-vdW": 0.07, "RPBE": 0.06, "range": "0.14 eV, 124% of their mean size (0.13 eV without RPBE)"}, "top_above_the_free_molecule_eV": {"rev-vdW-DF2": -1.24, "r²SCAN+rVV10": -1.52, "optB88-vdW": -1.14, "RPBE": 0.6, "range": "2.12 eV, 188% of their mean size (0.38 eV without RPBE)", "signs": "differ, but only by RPBE's"}, "reaction_energy_eV": {"rev-vdW-DF2": -0.29, "r²SCAN+rVV10": -0.26, "optB88-vdW": -0.3, "RPBE": -0.47, "range": "0.21 eV, 64% of their mean size (0.04 eV without RPBE)", "signs": "agree"}, "rates": {"about": "By transition-state theory, at kT/h over the highest in free energy of the top and the two sides, with no tunnelling, diffusion or count of equivalent paths. Where two fragments meet, a constant is per site, and is to be multiplied by both coverages. The adsorbate's atoms vibrate harmonically on a rigid slab, with imaginary modes and those under 50 cm⁻¹ raised to that, which understates the entropy of what is loosely bound.", "°C": [200, 300, 400], "forward": {"rev-vdW-DF2_zero_point_change_to_the_top_eV": 0.02, "rev-vdW-DF2_prefactor_over_the_top_at_300_°C_per_s": "2.6e+13", "log10_rate_constant_per_s": {"rev-vdW-DF2": [11.9, 12.2, 12.5], "r²SCAN+rVV10": [11.0, 11.5, 11.9], "optB88-vdW": [12.4, 12.6, 12.8], "RPBE": [12.5, 12.8, 12.9], "range": [1.5, 1.3, 1.0], "range_without_RPBE": [1.4, 1.1, 0.9]}}, "backward": {"rev-vdW-DF2_zero_point_change_to_the_top_eV": 0.04, "rev-vdW-DF2_prefactor_over_the_top_at_300_°C_per_s": "2.6e+12", "log10_rate_constant_per_s": {"rev-vdW-DF2": [7.6, 8.5, 9.1], "r²SCAN+rVV10": [7.1, 8.0, 8.7], "optB88-vdW": [8.0, 8.8, 9.4], "RPBE": [6.3, 7.4, 8.2], "range": [1.7, 1.4, 1.2], "range_without_RPBE": [0.9, 0.8, 0.7]}}, "from_the_gas": {"about": "Of an ideal gas that is trapped at every collision, and then either leaves or takes this step, on 15 sites a nm².", "collisions_per_site_and_s_at_10_Pa": [6600.0, 6000.0, 5500.0], "log10_chance_per_collision": {"rev-vdW-DF2": [0.0, 0.0, 0.0], "r²SCAN+rVV10": [0.0, 0.0, 0.0], "optB88-vdW": [0.0, 0.0, 0.0], "RPBE": [-12.7, -11.4, -10.5], "range": [12.7, 11.4, 10.5], "range_without_RPBE": [0.0, 0.0, 0.0]}}}, "in_rev-vdW-DF2": {"apart": {"Al(C2H5)2(Cp)*": "Al to 2 Al and 2 Ni; C to 1 Al and 1 Ni (×2); C to 1 Ni (×2); C to 1 Al", "Al(C2H5)2*": "Al to 2 Al and 2 Ni", "(Cp)*": "C to 1 Ni (×2); C to 1 Al; C to 1 Al and 1 Ni (×2)"}, "along_the_path": {"before": {"eV_against_the_top_on_the_structures_mesh": 0.0, "parting_Al1–C18_Å": 2.73, "bonded": "Al to 2 Al and 2 Ni; C to 1 Ni (×3); C to 1 Al"}, "top": {"eV_against_the_top_on_the_structures_mesh": 0.0, "parting_Al1–C18_Å": 2.73, "bonded": "Al to 2 Al and 2 Ni; C to 1 Ni (×3); C to 1 Al"}, "after": {"eV_against_the_top_on_the_structures_mesh": -0.41, "parting_Al1–C18_Å": 5.15, "bonded": "Al to 2 Al and 2 Ni; C to 1 Al and 1 Ni (×2); C to 1 Ni (×2); C to 1 Al"}}, "at_the_top": {"bonds_to_the_slab_Å": {"Al1–Ni(s)": [2.38, 2.78], "Al1–Al(s)": [2.93, 3.12], "C16–Ni(s)": [2.21], "C18–Ni(s)": [2.1], "C20–Al(s)": [2.48], "C24–Ni(s)": [2.12]}, "own_bonds_Å": {"Al1–C2": 2.02, "C2–C5": 1.53, "Al1–C9": 2.0, "C9–C12": 1.53, "C16–C18": 1.49, "C18–C20": 1.46, "C20–C22": 1.39, "C16–C24": 1.44, "C22–C24": 1.45}, "bader_charge_e": -0.11, "bader_charges_e": {"Al1": 1.99, "C2": -0.65, "C5": 0.03, "C9": -0.64, "C12": 0.03, "C16": -0.24, "C18": -0.19, "C20": -0.2, "C22": -0.14, "C24": -0.14}, "work_function_eV": {"clean": 4.87, "with_it": 4.38}, "d_band_centre_of_the_bonded_atoms_when_clean_eV": -1.54, "largest_move_of_a_slab_atom_Å": 0.32, "wavenumbers_cm-1": "38 42 66 75 87 100 107 126 135 147 148 172 189 229 237 246 252 279 328 496 532 559 566 584 612 738 750 767 795 827 859 883 887 901 931 941 951 979 981 985 1023 1035 1077 1158 1162 1208 1209 1214 1244 1313 1350 1355 1361 1388 1391 1416 1439 1446 1455 1455 2874 2884 2903 2916 2922 2924 2945 2957 2971 2973 2989 3020 3103 3114 3130", "structure_Å": "Al1 0.00 0.00 2.03; C2 0.91 -1.47 3.08; H3 0.15 -1.68 3.85; H4 0.96 -2.40 2.47; C5 2.28 -1.25 3.74; H6 2.28 -0.39 4.42; H7 3.07 -1.10 2.99; H8 2.59 -2.13 4.34; C9 -1.09 1.15 3.25; H10 -1.38 2.12 2.80; H11 -2.05 0.59 3.31; C12 -0.52 1.35 4.66; H13 0.40 1.96 4.66; H14 -0.27 0.39 5.14; H15 -1.24 1.86 5.33; C16 3.53 1.98 1.91; H17 4.23 1.20 2.25; C18 2.07 1.79 2.07; H19 1.81 1.00 2.80; C20 1.55 3.13 2.34; H21 0.51 3.35 2.59; C22 2.59 4.05 2.35; H23 2.49 5.12 2.56; C24 3.84 3.37 2.07; H25 4.81 3.76 2.36; Al(s) -0.80 2.17 -0.07; Al(s) 1.64 -1.22 -0.06; Ni(s) -0.74 -0.36 -0.21; Ni(s) 1.53 1.29 0.10; Ni(s) 4.07 2.94 0.00; Al(s) 1.55 3.89 -0.02"}}, "notes": ["Whatever has over nine atoms other than H is in a wider cell than the rest. Each energy is taken against its own cell's clean slab.", "In RPBE the reactant lies above the free molecule at this structure, so that method's rates here mean little.", "No barrier was sought between the gas and its adsorbed state."], "doubts": ["Some of these results are doubtful; see the notes after them."], "notes_on_the_results": {"doubts": ["Al(C2H5)2(Cp)* has a ring that lies on the slab, and holds its Al by only one carbon, so it's well on the way to splitting."]}, "run_times": ["a search for a fragment's poses with the learned potential PET-MAD (137 atoms): 1,264 s on 16 vCPUs (AMD EPYC).", "a search for a step's saddles with the learned potential PET-MAD (137 atoms): 1,095 s on 16 vCPUs (AMD EPYC).", "rev-vdW-DF2 search for a saddle and its ends in our DFT code, with the learned potential PET-MAD choosing the steps, 2 runs (137 atoms): 301 to 4,216 s each on 16 vCPUs (AMD EPYC).", "rev-vdW-DF2 relaxation of a slab in our DFT code (112 atoms): 39 s on 16 vCPUs (AMD EPYC).", "rev-vdW-DF2 single point on a slab in our DFT code, with a search for lower electronic states, 3 runs (112 to 137 atoms): 30 to 548 s each on 16 vCPUs (AMD EPYC).", "r²SCAN+rVV10 single point on a slab in our DFT code, with a search for lower electronic states, 2 runs (112 to 137 atoms): 181 to 335 s each on 16 vCPUs (AMD EPYC).", "optB88-vdW single point on a slab in our DFT code, with a search for lower electronic states, 2 runs (112 to 137 atoms): 49 to 97 s each on 16 vCPUs (AMD EPYC).", "RPBE single point on a slab in our DFT code, with a search for lower electronic states, 2 runs (112 to 137 atoms): 39 to 99 s each on 16 vCPUs (AMD EPYC).", "searches for saddles and their ends with a learned potential, and not DFT (137 atoms): 28 s on one shared H100.", "rev-vdW-DF2 force constants of an adsorbate by finite differences in our DFT code, 5 runs (137 atoms): 1,075 to 1,299 s each on 16 vCPUs (AMD EPYC)."]}